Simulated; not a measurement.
{"material": "amorphous HfSiO₄", "defect": "As in place of O", "method": "These results are calculated by density functional theory, in the hybrid HSE06 unless a key names another functional. The film is modelled by 6 periodic cells, with no surface, which were chosen from 8 for a low energy, a wide gap and few dangling bonds. First the learned potential PET-MAD-S 1.6 quenched them from the melt at about 70 K/ps, with springs to keep hot anions from pairing. r²SCAN then aged each by keeping whichever of over 100 local disturbances lowered it, and r²SCAN+rVV10 relaxed it to zero stress. Plain r²SCAN then relaxed its atoms once more. Each site is a random O atom of a cell. The film only relaxes about the defect, and isn't melted or annealed with it, so an impurity that was there during growth may be bonded otherwise. Our plane-wave PAW DFT code relaxed each charge at fixed volume and spin, first in r²SCAN (500 eV) from distorted starts and from the neighbouring charges' structures, and then in HSE06 (450 eV) from the best of those, at Γ. Spin–orbit coupling and zero-point motion are left out. Charged cells have Kumagai and Oba's correction, and vertical levels that of Gake et al., both in our own code, with the film's dielectric constants from perturbation theory in r²SCAN, at Γ in one to three of its cells.", "known_error": "In our tests, mostly on vacancies, H and main-group guests in oxides and nitrides, a site's thermodynamic level in HSE06 moved by 0.05 eV in VASP at the same structures (root mean square), by 0.2 in a cell four times as large, and by 0.2 with 60% more starts, which moved a mean of six sites by 0.1. Most hardly moved, and a few by 1 eV or more. Those starts moved HSE06's vertical levels by 0.4 eV, and formation energies in both HSE06 and r²SCAN by 0.2, apart from two sites in Si₃N₄. Where we compared them, HSE06's gaps of such cells lay from about 1.5 eV under measured ones (SiO₂ and AlN) to about 1 over (Nb₂O₅), so whether a level near an edge is in a real film's gap isn't settled.", "check_against_measurements": "In HSE06, eleven vertical levels in amorphous oxides were 0.9 eV from measured absorption, photoemission and detrapping energies (root mean square), which misses our bar of 0.6, though an absorption also has the attraction that these leave out. The error in a change was 1.2 eV, against 2.1 for predicting none. HSE06's thermodynamic levels in two silicate glasses failed against redox potentials in melts: under 80% of pairs were in order, and changes were worse than predicting none. A melt compensates each charge and these cells don't, and the errors follow the defect's charge, by about 1 eV for each unit.", "definitions": "A level is the Fermi level at which two relaxed charges are equal in energy, whatever barrier lies between them. A vertical level keeps the atoms of its first charge, and has no attraction between electron and hole. Each method's edges are its own highest filled and lowest empty levels of the same cell with nothing added. They can be tail states, and they and the film's own traps can lie on the miscoordinated atoms that a fast quench leaves. U is the level at which a charge gains an electron less that at which it loses one. It is given only at sites where every carrier is on or beside the defect, so its mean needn't be the difference of the mean levels. A carrier counts as spread if under about half of it lies in a sphere of 15 atoms' volume. So small a cell can't hold a shallow, hydrogen-like state. A state with no unpaired electron is spin-restricted. Each method has its own state of each charge, which is the lowest that it found, except that one with a spread carrier has to be 0.7 eV lower to count, and one with a carrier trapped elsewhere 0.5 eV. Charges that weren't tried can be lower, as the film itself can trap further carriers. A bond is any contact within 0.45 Å of the covalent radii's sum that no third atom bridges at over 80°. Formation energies have the Fermi level at the method's own valence edge, and exchange atoms with black As and O₂ molecules. They leave out what the glass itself gained, where undoing the defect shows a gain. An atom's spin or share is that in its Voronoi cell.", "charges_tried": ["+1", "0", "−1"], "site": "2 of 6", "place_angstrom": [11.25, 4.01, 7.08], "bonds_of_the_O_that_was_there_in_r2scan": "Si at 1.63, Si at 1.63 Å", "the_host_cells_atoms_by_number_of_bonds_in_r2scan": {"Hf": {"5": 3, "6": 8, "7": 5, "8": 2}, "O": {"2": 35, "3": 32, "4": 5}, "Si": {"4": 18}}, "structure_before_relaxing_made_from_the_r2scan_host": {"lattice_angstrom": [[11.216, -0.168, -0.146], [-0.168, 11.274, -0.493], [-0.139, -0.49, 11.715]], "positions_angstrom": {"Hf1": [1.93, 1.25, 8.39], "Hf2": [2.91, 9.06, 1.54], "Hf3": [10.09, 8.39, 4.92], "Hf4": [0.16, 4.84, 1.02], "Hf5": [9.53, 5.81, 10.0], "Hf6": [2.87, 10.13, 9.76], "Hf7": [6.29, 4.38, 2.33], "Hf8": [3.73, 6.86, 9.02], "Hf9": [10.75, 9.46, 1.72], "Hf10": [5.75, 0.67, 1.84], "Hf11": [1.45, 8.65, 7.02], "Hf12": [9.83, 2.53, 3.53], "Hf13": [9.43, 9.12, 8.58], "Hf14": [6.83, 5.53, 8.17], "Hf15": [1.08, 7.36, 10.75], "Hf16": [6.08, 7.21, 0.32], "Hf17": [0.97, 0.13, 5.03], "Hf18": [6.47, 8.53, 9.3], "O19": [9.74, 5.62, 2.14], "O20": [7.27, 0.01, 6.18], "O21": [1.06, 9.47, 5.3], "O22": [1.35, 10.7, 2.19], "O23": [5.61, 6.73, 10.04], "O24": [9.31, 8.12, 2.23], "O25": [11.22, 6.27, -0.28], "O26": [7.49, 9.39, 7.6], "O27": [4.58, 8.04, 1.12], "O28": [2.6, 1.83, 1.89], "O29": [9.45, 2.21, 8.17], "O30": [4.78, 4.81, 3.42], "O31": [7.71, 4.03, 3.76], "O32": [6.89, 4.81, 6.34], "O33": [3.09, 2.79, 7.92], "O34": [0.94, 1.02, 6.74], "O35": [7.64, 3.45, 0.33], "O36": [2.51, 5.75, 4.5], "O37": [10.19, -0.3, 8.95], "O38": [7.93, 9.89, 9.94], "O39": [8.47, 1.25, 4.09], "O40": [7.17, 4.47, 9.86], "O41": [9.7, 3.88, 11.03], "O42": [3.83, 0.64, 9.33], "O43": [7.16, 6.43, 2.04], "O44": [5.62, 9.14, 5.75], "O45": [0.48, 1.97, 9.48], "O46": [6.55, 2.37, 5.43], "O47": [9.89, 2.95, 1.48], "O48": [4.76, 4.96, 8.35], "O49": [0.69, 6.78, 6.68], "O50": [2.0, 0.77, -0.49], "O51": [8.05, 7.11, 8.97], "O52": [5.71, 2.35, 10.27], "O53": [11.26, 1.35, 3.76], "O54": [1.95, -0.84, 8.53], "O55": [7.51, 0.28, 1.08], "O56": [3.42, 7.96, 6.87], "O57": [9.55, 10.2, 0.39], "O58": [0.28, 7.05, 3.86], "O59": [8.51, 6.8, -0.02], "O60": [8.97, 4.82, 8.13], "O61": [2.76, 0.8, 4.42], "O62": [4.92, 6.66, 5.15], "O63": [4.0, 4.26, 5.93], "O64": [10.4, 7.92, 9.88], "O65": [4.52, 8.95, 9.31], "O66": [2.79, 6.28, 10.58], "O67": [2.41, 8.95, 11.32], "O68": [0.91, 8.43, 1.08], "O69": [9.02, 3.35, 5.86], "O70": [3.8, 10.9, 1.83], "O71": [0.2, 5.91, 9.16], "O72": [5.77, 7.29, 7.58], "O73": [6.1, 0.27, 3.76], "O74": [1.98, 8.13, 9.0], "O75": [10.45, 9.96, 3.64], "O76": [1.57, 5.7, 2.08], "O77": [9.32, 1.36, 10.7], "O78": [4.89, 0.57, -0.14], "O79": [2.42, 5.34, 7.86], "O80": [9.3, 6.49, 4.73], "O81": [10.82, 4.25, 3.93], "O82": [3.54, 2.85, -0.38], "O83": [6.97, 9.04, -0.13], "O84": [8.25, 8.99, 5.14], "O85": [5.72, 2.57, 1.97], "O86": [-0.79, 8.85, 7.06], "O87": [5.74, 5.06, 0.31], "O88": [2.63, 7.98, 3.17], "O89": [1.11, 3.29, 0.37], "Si90": [7.08, 0.92, 4.85], "Si91": [2.23, 2.15, 0.32], "Si92": [10.29, 5.73, 3.76], "Si93": [9.19, 3.06, 0.0], "Si94": [7.47, 3.69, 5.36], "Si95": [4.91, 7.8, 6.26], "Si96": [8.21, -0.95, 0.35], "Si97": [8.7, 6.79, 1.59], "Si98": [3.6, 4.21, 7.48], "Si99": [6.42, 3.61, 10.97], "Si100": [4.05, 5.35, 4.75], "Si101": [7.13, 9.71, 6.02], "Si102": [10.17, 1.27, 9.29], "Si103": [1.81, 6.64, 3.36], "Si104": [4.61, 1.87, -1.09], "Si105": [2.7, 0.56, 2.85], "Si106": [0.77, 5.55, 7.69], "Si107": [9.69, 3.58, 7.34], "As108": [11.25, 4.01, 7.08]}}, "gap_in_hse06_ev": 6.01, "gap_in_r2scan_ev": 4.84, "levels": [{"charges": "+1/0", "above_valence_edge_in_hse06_ev": 3.15, "below_conduction_edge_in_hse06_ev": 2.86, "above_valence_edge_in_r2scan_ev": 2.29}, {"charges": "0/−1", "above_valence_edge_in_hse06_ev": 3.84, "below_conduction_edge_in_hse06_ev": 2.17, "above_valence_edge_in_r2scan_ev": 3.03}], "vertical_levels": [{"from_charge": "+1", "to_charge": "0", "above_valence_edge_in_hse06_ev": 5.2, "below_conduction_edge_in_hse06_ev": 0.81}, {"from_charge": "0", "to_charge": "+1", "above_valence_edge_in_hse06_ev": 1.61, "below_conduction_edge_in_hse06_ev": 4.4}, {"from_charge": "0", "to_charge": "−1", "above_valence_edge_in_hse06_ev": 5.31, "below_conduction_edge_in_hse06_ev": 0.7}, {"from_charge": "−1", "to_charge": "0", "above_valence_edge_in_hse06_ev": 2.49, "below_conduction_edge_in_hse06_ev": 3.52}], "u_by_charge_in_hse06_ev": {"0": 0.68}, "states_in_hse06": [{"charge": "+1", "unpaired_electrons": 0, "carriers": "on or beside the defect", "lowest_of_the_charges_tried_at_fermi_levels": "below 3.15 eV", "formation_energy_in_r2scan_ev": 4.07, "correction_included_in_hse06_ev": 0.3, "bonds_of_the_added_As": "O at 2.05, Si at 2.38, Si at 2.40 Å", "new_bonds_between_anions": ["O81–As108 at 2.05 Å"], "unpaired_electrons_tried_in_either_method": [0, 2], "starts": {"HSE06": 1, "r²SCAN": 12}, "largest_force_ev_per_angstrom": 0.033, "relaxed_positions_of_atoms_that_moved_over_0.15_angstrom": {"Hf1": [1.89, 1.28, 8.57], "Hf11": [1.59, 8.79, 6.98], "Hf12": [9.6, 2.56, 3.58], "O19": [9.76, 5.53, 2.31], "O28": [2.45, 1.77, 1.71], "O29": [9.19, 2.04, 8.19], "O32": [6.73, 4.69, 6.35], "O33": [2.87, 2.93, 8.03], "O37": [10.3, -0.28, 9.1], "O39": [8.27, 1.22, 3.93], "O45": [0.3, 2.19, 9.34], "O46": [6.29, 2.27, 5.28], "O49": [0.72, 6.99, 6.59], "O50": [1.99, 1.0, -0.85], "O53": [11.06, 1.48, 4.0], "O60": [8.91, 4.68, 8.07], "O61": [2.65, 0.96, 4.3], "O67": [2.33, 9.1, 11.3], "O69": [8.72, 3.1, 5.84], "O71": [0.11, 5.86, 8.97], "O73": [6.0, 0.09, 3.72], "O79": [2.48, 5.53, 7.84], "O80": [9.3, 6.61, 4.83], "O81": [10.68, 4.3, 4.43], "O84": [8.38, 9.1, 5.17], "O86": [-0.68, 9.01, 7.09], "O89": [1.15, 3.4, 0.21], "Si90": [6.93, 0.84, 4.77], "Si91": [2.25, 2.24, 0.17], "Si92": [10.26, 5.79, 3.9], "Si94": [7.22, 3.58, 5.33], "Si106": [0.83, 5.72, 7.54], "Si107": [9.47, 3.36, 7.28], "As108": [11.57, 3.59, 6.13]}}, {"charge": "0", "unpaired_electrons": 1, "carriers": "on or beside the defect", "lowest_of_the_charges_tried_at_fermi_levels": "above 3.15 eV and below 3.84 eV", "formation_energy_in_r2scan_ev": 6.36, "bonds_of_the_added_As": "Si at 2.27, Si at 2.29 Å", "atoms_with_most_spin": [{"atom": "As108", "spin": 0.69}], "unpaired_electrons_tried_in_either_method": [1], "starts": {"HSE06": 1, "r²SCAN": 12}, "largest_force_ev_per_angstrom": 0.038, "relaxed_positions_of_atoms_that_moved_over_0.15_angstrom": {"Hf1": [1.91, 1.28, 8.55], "Hf11": [1.57, 8.76, 7.02], "O28": [2.48, 1.79, 1.77], "O29": [9.17, 2.09, 8.22], "O33": [3.03, 2.89, 8.1], "O34": [1.09, 0.89, 6.82], "O39": [8.32, 1.25, 3.98], "O45": [0.32, 2.08, 9.39], "O46": [6.37, 2.3, 5.34], "O49": [0.77, 6.93, 6.64], "O50": [2.0, 0.96, -0.76], "O53": [11.15, 1.36, 3.9], "O67": [2.32, 9.08, 11.32], "O69": [8.81, 3.19, 5.84], "O79": [2.53, 5.52, 7.91], "Si94": [7.3, 3.62, 5.33], "Si106": [0.86, 5.66, 7.62], "Si107": [9.54, 3.4, 7.32], "As108": [11.67, 3.5, 6.47]}}, {"charge": "−1", "unpaired_electrons": 0, "lowest_of_the_charges_tried_at_fermi_levels": "above 3.84 eV", "formation_energy_in_r2scan_ev": 9.38, "correction_included_in_hse06_ev": 0.0, "bonds_of_the_added_As": "Si at 2.24, Si at 2.25, Hf at 2.94 Å", "unpaired_electrons_tried_in_either_method": [0], "starts": {"HSE06": 1, "r²SCAN": 8}, "largest_force_ev_per_angstrom": 0.036, "relaxed_positions_of_atoms_that_moved_over_0.15_angstrom": {"Hf1": [1.85, 1.44, 8.31], "Hf3": [10.22, 8.32, 5.0], "O29": [9.28, 2.08, 8.3], "O33": [3.27, 2.86, 8.03], "O34": [0.9, 0.73, 6.76], "O37": [10.14, -0.39, 9.07], "O42": [3.68, 0.76, 9.4], "O45": [0.42, 1.84, 9.59], "O49": [0.77, 6.91, 6.69], "O50": [2.02, 0.73, -0.27], "O56": [3.48, 8.13, 6.88], "O69": [8.87, 3.2, 5.88], "O79": [2.59, 5.52, 7.86], "O81": [10.86, 4.28, 3.68], "O89": [1.04, 3.21, 0.51], "Si102": [10.1, 1.18, 9.39], "Si106": [0.89, 5.59, 7.61], "Si107": [9.65, 3.38, 7.37], "As108": [11.75, 3.38, 6.59]}}]}